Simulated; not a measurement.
{"formula": "Sr5PdP", "space_group": "P2_1/m", "property": "electric field gradients and quadrupole couplings", "method": {"name": "r²SCAN+rVV10", "program": "dft", "known_error": "In our tests on 74 crystals, 83 quadrupole couplings of various elements lay typically 10% from the measured ones, and within 25% four times in five, though small ones can be far off."}, "notes": ["The gradients are for atoms at rest. Vzz is the tensor's principal value of largest size. A coupling is the size of eQVzz/h, for the isotope's tabulated quadrupole moment Q (Stone, IAEA, INDC(NDS)-0833, 2021). A site's number counts its element's sites in the structure's order."], "caution": "Some of these results are doubtful; see the notes after them.", "structure": {"cell": {"a": 8.143, "b": 4.317, "c": 15.847, "beta": 91.35}, "sites": [["Sr", "2e", 0.094, 0.25, 0.2159], ["Sr", "2e", 0.1354, 0.25, 0.5938], ["Sr", "2e", 0.3996, 0.25, 0.7934], ["Sr", "2e", 0.6303, 0.25, 0.5813], ["Sr", "2e", 0.7856, 0.25, 0.0033], ["Pd", "2e", 0.6128, 0.25, 0.3644], ["P", "2e", 0.0772, 0.25, 0.8816]], "relaxed_in": "r²SCAN+rVV10", "starting_structure": "a calculated one from the Alexandria database"}, "values": {"sites": {"Sr1": {"Vzz_1e21_V_per_m2": 8.61, "asymmetry": 0.26, "Vzz_axis": "at 88° to its shortest bond (to P)", "isotope": "87Sr", "quadrupole_coupling_size_MHz": 63.5, "highest_NQR_line_MHz": 10.5}, "Sr2": {"Vzz_1e21_V_per_m2": 6.31, "asymmetry": 0.21, "Vzz_axis": "at 84° to its shortest bond (to Pd)", "isotope": "87Sr", "quadrupole_coupling_size_MHz": 46.5, "highest_NQR_line_MHz": 7.73}, "Sr3": {"Vzz_1e21_V_per_m2": -5.47, "asymmetry": 0.3, "Vzz_axis": "towards a neighbouring P", "isotope": "87Sr", "quadrupole_coupling_size_MHz": 40.3, "highest_NQR_line_MHz": 6.67}, "Sr4": {"Vzz_1e21_V_per_m2": -1.22, "asymmetry": 0.57, "Vzz_axis": "along b", "isotope": "87Sr", "quadrupole_coupling_size_MHz": 9.0, "highest_NQR_line_MHz": 1.46}, "Sr5": {"Vzz_1e21_V_per_m2": 1.22, "asymmetry": 0.83, "Vzz_axis": "towards a neighbouring P", "isotope": "87Sr", "quadrupole_coupling_size_MHz": 8.98, "highest_NQR_line_MHz": 1.41}, "Pd": {"Vzz_1e21_V_per_m2": null}, "P": {"Vzz_1e21_V_per_m2": -2.02, "asymmetry": 0.47}}}, "ground_state": {"method": "r²SCAN+rVV10", "program": "dft", "energy_above_hull_meV_per_atom": 69, "magnetic_order": "none"}, "notes_on_the_results": {"notes": ["In 10²¹ V/m², Vzz comes out as −4.85 (asymmetry 0.94) at Pd. That isn't given as a value, since it's what is left of large parts that cancel, on which our codes have disagreed.", "At P, a coarser mesh of k-points may change the gradient by up to a quarter, or by 0.04 × 10²¹ V/m² where it is small.", "Where the asymmetry is near 1, Vzz's sign and axis say little."]}, "run_times": {"this_property": ["r²SCAN+rVV10 single point with electric field gradients, 2 runs (14 atoms): 25 s (180 k-points) and 32 s (320 k-points) on 16 vCPUs (AMD EPYC)."]}}